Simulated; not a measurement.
{"formula": "KCu2InF8", "space_group": "I422", "property": "effective masses", "method": {"name": "r²SCAN without spin–orbit coupling or phonons, as the bare bands' conductivity masses, averaged over each edge's carriers at 300 K", "program": "The DFT code and BoltzTraP2 26.3.1"}, "notes": ["A carrier's mass is the harmonic mean over directions.", "The distance to the next band is the least at one k-point, among the states within 0.1 eV of the edge.", "Spin–orbit coupling on its heavy atoms can change the masses markedly.", "The moments are held in their order, which a real crystal may have lost at 300 K. Another order, even of nearly the same energy, can halve or double a heavy mass.", "Values are capped at 50 mₑ. A heavier mass is only rough, and the interpolation's noise can make it far too light.", "The remaining notes are on the crystal's structure and ground state.", "r²SCAN can choose the wrong magnetic order, or give one to a crystal that really has none."], "caution": "Some of these results are doubtful; see the notes after them.", "structure": {"cell": {"a": 5.578, "c": 9.972}, "sites": [["K", "2a", 0, 0, 0], ["Cu", "4d", 0, 0.5, 0.25], ["In", "2b", 0, 0, 0.5], ["F", "16k", 0.1426, 0.297, 0.6208]], "relaxed_in": "r²SCAN", "starting_structure": "a calculated one, made by putting other elements into a structure from the Materials Project or the Crystallography Open Database and relaxing it with the learned potential PET-OMat"}, "values": {"electron_mass_mₑ": "over 50", "electron_masses_by_direction_mₑ": {"in the ab plane": "over 50", "along c": "over 50"}, "electron_density_of_states_mass_mₑ": 37, "effective_density_of_conduction_states_at_300_K_per_cm3": 5.7e+21, "distance_to_the_next_conduction_band_of_its_spin_eV": 0.0, "hole_mass_mₑ": "over 50", "hole_masses_by_direction_mₑ": {"in the ab plane": "over 50", "along c": "over 50"}, "hole_density_of_states_mass_mₑ": 35, "effective_density_of_valence_states_at_300_K_per_cm3": 5.2e+21, "distance_to_the_next_valence_band_of_its_spin_eV": 0.0}, "ground_state": {"method": "r²SCAN", "program": "dft", "energy_above_hull_meV_per_atom": 32, "magnetic_order": "antiferromagnetic"}, "notes_on_the_results": {"notes": ["Electrons: 64 mₑ in the ab plane and 89 along c, with a harmonic mean of 71. Their density-of-states mass, with all bands and valleys, is 37.1 mₑ. Two bands of one spin meet at the edge, to within 5 meV.", "Holes: 78 mₑ in the ab plane and 240 along c, with a harmonic mean of 100. Their density-of-states mass, with all bands and valleys, is 35.1 mₑ. At the edge's own wavevector, the next band of its spin lies 0.01 eV lower. Among the states within 0.1 eV of the edge, that vertical distance falls to zero.", "The gap of these bands, 2.33 eV, is well under HSE06's, 5.46, but HSE06 can overstate the gaps of such compounds, so either may be the nearer.", "The magnetic cell is twice as large as the crystal's primitive cell. That folds the bands, so the next band can be the same one, brought from another wavevector.", "The remaining notes are on the crystal's structure and ground state.", "Without a U, the gap in r²SCAN of a compound with moments on an open d shell can be several times too narrow."], "on_the_method": {"known_error": "We have no test on magnets or on bands as narrow as its electrons' and holes', whose masses depend strongly on the functional, and whose real carriers often hop as small polarons."}}, "run_times": {"this_property": ["r²SCAN single point with band energies, 5 runs (24 atoms, 128 k-points, spin-polarised): from 22 s (bands at 2 k-points) to 3.4 min (bands at 320 k-points) on 16 vCPUs (Intel Xeon), summing to 7.8 min.", "BoltzTraP2, band interpolation and Boltzmann transport (24 atoms, 20 bands, 30 irreducible k-points): 8 s on 4 vCPUs (AMD EPYC).", "Together these used 2.1 vCPU-hours."]}}